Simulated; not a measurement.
{"formula": "ZrMnAl2", "space_group": "Cmcm", "property": "Bader charges", "method": {"name": "r²SCAN, with Bader's analysis of the density", "program": "our DFT code", "known_error": "In our tests on over 100 crystals, our DFT code's and VASP's mean charges of an element differed by 0.01 e in the median, and by about 0.3 e at most, in perchlorates, where our DFT code's match a calculation with all the electrons."}, "notes": ["A Bader charge is not an oxidation state: in a salt it's usually smaller, and in an alloy it also counts how the atoms share the space.", "Our own script averages the atoms' charges, and gives any maximum of the density on a bond between two like atoms of a non-metal or metalloid to those atoms.", "Electrons between the atoms, as in an electride, count as an atom's unless the density has a maximum there.", "The remaining notes are on the crystal's structure and ground state.", "r²SCAN can give a metal moments that are too large, or that the real one lacks, and can choose the wrong order."], "structure": {"cell": {"a": 4.182, "b": 9.891, "c": 6.565}, "sites": [["Zr", "4c", 0, 0.0752, 0.25], ["Mn", "4c", 0, 0.7915, 0.25], ["Al", "8f", 0, 0.3691, 0.0528]], "relaxed_in": "r²SCAN", "starting_structure": "a calculated one from the Alexandria database"}, "values": {"mean_charges_e": {"Zr": 1.32, "Mn": -1.45, "Al": 0.07}, "mean_basin_volumes_Å3": {"Zr": 16.0, "Mn": 20.8, "Al": 15.6}}, "ground_state": {"method": "r²SCAN", "program": "our DFT code", "energy_above_hull_meV_per_atom": 70, "magnetic_order": "ferromagnetic"}, "run_times": {"this_property": ["Our DFT code, r²SCAN single point with Bader charges (8 atoms, 750 k-points, spin-polarised): 18 s on 16 vCPUs (AMD EPYC)."]}}